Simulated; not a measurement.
{"material": "amorphous SiO₂/largely crystalline HfO₂ with an oxide layer of Sr", "family": "dipole layers between amorphous silica and largely crystalline hafnia", "design": {"dopant": "Sr", "codopant": null, "share": 50}, "added_cations_1e14_per_cm2": {"Sr": 7.26}, "method": "Learned potentials made this structure. NEP89 quenched the two films, and PET-MAD relaxed them, and then, with every mass set to 25 u, melted the middle of the stack at 5000 K, held it at 3200 K for 4.5 ps, cooled it to 1400 K in 9 ps and then to 100 K, and relaxed it. r²SCAN at 500 eV (PAW, Γ point, dipole correction) then relaxed it for up to 12 steps, towards 0.12 eV/Å. Atoms tagged 0 stayed where the potentials put them, and those tagged 2 moved as one body. The undoped stacks' and crystalline oxides' values were calculated beforehand in the DFT code, with the same PAW files. A threshold shift is the vacuum step of a blank, which is the same stack with a layer of HfO₂, less this stack's.", "check_against_measurements": "This method missed its check: for six elements, differences between mean shifts were 0.32 V off, where 0.25 was allowed and predicting no change gives 0.44. That supports a large change's direction, and not its size. The other quantities are unchecked. Measured with Sr alone, in other stacks: the most negative of five caps of unknown dose (Kirsch et al., Applied Physics Letters, 2008), whose shifts were 0.25 to 0.6 V in size (Sivasubramani et al., VLSI Symposium 2007).", "limits": "There is no silicon channel, gate metal or fixed charge, and the layer was put at the interface by hand. The potentials have no explicit long-range electrostatics. PET-MAD's energies favour large dipoles more than r²SCAN's do, so it probably exaggerates differences between layers. The slab's free faces can set its gap. The melt's height is fixed by an assumed volume for each oxide, which the added thickness mostly repeats.", "note": "This is one small glass. Its step scatters from glass to glass by 0.6 to 1.2 V, depending on the layer, so only the mean of many is a prediction. A state's shares are as the DFT code divides it among the atoms, and another division would give other shares.", "zero_of_the_shifts": "The blank only adds HfO₂ to HfO₂, which should shift nothing, yet its vacuum step lies 0.26 ± 0.05 V from that of the stack with no layer, for an unknown cause. So the zero of these shifts is unsure by about that much, and those from the blank were mostly more negative than the measured ones.", "threshold_shift_of_all_cells_V": {"mean": -1.185, "standard_error": 0.085, "cells": 127, "mean_from_the_stack_with_no_layer": -0.909}, "r2SCAN": {"vacuum_step_hafnia_less_silica_eV": -1.977, "slab_gap_eV": 3.175, "highest_filled_state_shares": {"Si": 0.04, "O": 0.94, "Hf": 0.0, "Sr": 0.03}, "lowest_empty_state_shares": {"Si": 0.0, "O": 0.4, "Hf": 0.6, "Sr": 0.0}, "threshold_shift_V": 0.71, "largest_force_left_eV_per_angstrom": 0.085, "dopants": {"Sr": {"effective_coordination_number": 4.8, "oxygen_bond_angstrom": 2.508, "share_of_its_oxygens_on_Si": 0.55, "share_of_its_oxygens_on_Hf": 0.55}}, "Si_O_Si_bridges": 42, "oxygens_on_one_Si": 12, "O_O_bonds": 0}, "structure_from_the_learned_potentials": {"cell_angstrom": [10.5, 10.5, 29.0], "elements": "Si O Si O O O O O O Si O O Si O O O Si O O O Si O O O Si O O O O O Si O Si Si Si Si Si Si O O O O O Si Si O O O Si O O Si O Si Si O O Si O Si O O O O Si O O O O O Si O O O O Hf O O O O Hf O O Hf O Hf Hf O O O O O Hf O Hf O Hf O Hf Hf Hf O Hf O Hf O Hf O Hf O O Hf O O Hf O Hf O O O O O O Hf Hf Hf Hf O O O O Hf O O O O O O O O O Hf O O Sr O Sr O O Sr Sr Sr O O Sr Sr Sr O O O", "tags": "1101011001111011100000001111101011110001110010010010100110011011100100011222211212221212111121121112121222112221121122111211122112222222111122121111111111111111", "positions_angstrom": [[7.972, 5.827, 13.916], [5.952, 2.214, 13.434], [9.562, 9.841, 6.466], [0.694, 7.42, 11.739], [8.583, 8.67, 5.858], [6.988, 3.251, 15.625], [1.51, 2.081, 11.956], [3.155, 3.699, 8.021], [9.185, 4.072, 5.761], [3.216, 4.681, 11.165], [3.465, 7.108, 14.705], [0.875, 9.956, 12.229], [7.468, 8.157, 9.743], [2.905, 9.26, 7.754], [2.708, 0.829, 9.838], [6.036, 1.328, 10.923], [3.168, 9.863, 9.242], [1.441, 1.63, 7.457], [7.373, 2.01, 5.941], [2.531, 6.176, 7.471], [7.741, 3.559, 6.392], [5.068, 5.57, 7.751], [2.299, 7.861, 5.53], [6.284, 1.317, 8.212], [0.054, 9.678, 13.624], [1.058, 3.027, 9.668], [8.975, 7.928, 10.459], [3.703, 9.644, 15.211], [3.857, 0.954, 12.288], [8.574, 0.166, 7.483], [5.491, 0.952, 12.469], [7.752, 3.458, 8.048], [2.848, 8.528, 14.38], [6.093, 0.371, 9.585], [2.921, 1.706, 11.208], [5.968, 3.589, 14.38], [7.122, 0.737, 6.956], [2.515, 6.272, 5.853], [0.587, 4.054, 7.476], [9.906, 0.345, 14.476], [6.95, 4.581, 13.404], [3.415, 5.598, 9.854], [2.121, 0.061, 5.553], [1.067, 1.28, 5.888], [9.553, 7.526, 11.924], [4.037, 5.784, 5.376], [10.129, 0.573, 5.553], [2.409, 8.803, 10.222], [3.575, 5.255, 8.305], [0.416, 9.106, 6.978], [3.64, 3.131, 10.839], [7.108, 8.424, 6.557], [9.392, 8.61, 13.167], [5.492, 5.781, 6.19], [1.964, 9.177, 6.428], [1.199, 8.879, 14.602], [4.767, 9.92, 9.446], [1.657, 3.068, 8.193], [7.347, 8.009, 8.116], [0.68, 3.299, 11.206], [6.571, 7.046, 10.452], [6.373, 9.893, 6.397], [4.019, 5.326, 12.344], [1.608, 4.616, 11.624], [1.736, 8.68, 11.665], [0.985, 2.749, 5.179], [1.237, 5.369, 5.305], [9.641, 3.397, 11.546], [6.233, 7.219, 5.924], [6.572, 4.59, 5.864], [0.334, 4.105, 5.876], [7.219, 9.765, 9.958], [0.977, 9.527, 19.808], [2.351, 8.171, 22.001], [0.588, 3.237, 23.816], [4.1, 7.057, 22.288], [5.846, 5.65, 21.802], [7.062, 9.721, 19.583], [0.822, 1.955, 20.148], [7.604, 0.43, 23.753], [3.821, 9.726, 17.267], [4.096, 3.241, 23.814], [0.594, 0.428, 23.759], [4.094, 1.806, 22.289], [9.289, 8.113, 18.657], [0.6, 7.054, 22.294], [9.39, 2.674, 19.462], [7.592, 3.24, 23.812], [2.487, 0.664, 17.72], [2.33, 8.287, 17.555], [9.152, 3.02, 17.471], [5.312, 8.185, 17.441], [9.342, 4.39, 23.389], [4.105, 1.519, 20.161], [5.928, 1.1, 19.328], [2.338, 0.394, 21.804], [9.298, 9.728, 19.736], [1.469, 3.478, 17.733], [7.448, 4.18, 17.367], [2.342, 4.389, 23.389], [2.303, 7.784, 19.508], [5.844, 2.922, 21.994], [9.264, 6.12, 19.547], [4.092, 5.681, 23.755], [0.59, 1.804, 22.287], [4.106, 8.489, 23.816], [5.819, 4.712, 19.828], [0.531, 7.001, 20.256], [5.845, 4.391, 23.383], [7.6, 8.49, 23.814], [5.85, 8.174, 21.992], [0.114, 4.44, 16.49], [7.724, 1.742, 20.22], [9.343, 5.65, 21.808], [2.0, 4.222, 19.5], [3.82, 9.448, 19.425], [9.353, 9.642, 23.385], [9.353, 8.172, 22.0], [1.323, 5.824, 15.949], [9.589, 0.696, 18.551], [9.168, 5.65, 17.567], [0.605, 8.486, 23.821], [4.263, 7.05, 20.148], [2.312, 0.548, 19.695], [5.842, 8.124, 19.35], [7.595, 1.806, 22.283], [5.853, 9.639, 23.384], [7.364, 6.918, 20.145], [10.484, 4.412, 19.795], [5.847, 0.397, 21.802], [7.591, 5.682, 23.761], [7.6, 7.057, 22.288], [4.096, 0.43, 23.757], [2.341, 2.918, 22.004], [9.348, 0.396, 21.798], [2.336, 5.646, 21.806], [6.172, 2.989, 18.525], [2.984, 8.568, 12.717], [3.988, 4.142, 19.829], [8.825, 6.186, 12.5], [0.594, 5.679, 23.766], [2.351, 9.639, 23.389], [2.257, 5.945, 18.677], [9.342, 2.924, 21.996], [0.105, 7.706, 16.616], [5.468, 0.384, 17.536], [6.444, 9.241, 15.249], [0.483, 3.171, 15.048], [4.612, 4.178, 14.942], [7.683, 4.396, 10.099], [9.003, 2.663, 13.814], [3.882, 6.012, 16.798], [6.058, 5.579, 18.052], [5.985, 10.061, 13.066], [2.417, 4.732, 14.083], [0.518, 1.263, 16.541], [5.279, 7.339, 12.435], [8.973, 5.159, 14.992], [7.053, 7.079, 14.335], [7.97, 4.356, 19.565]]}, "structure_after_r2SCAN": {"cell_angstrom": [10.5, 10.5, 29.0], "elements": "Si O Si O O O O O O Si O O Si O O O Si O O O Si O O O Si O O O O O Si O Si Si Si Si Si Si O O O O O Si Si O O O Si O O Si O Si Si O O Si O Si O O O O Si O O O O O Si O O O O Hf O O O O Hf O O Hf O Hf Hf O O O O O Hf O Hf O Hf O Hf Hf Hf O Hf O Hf O Hf O Hf O O Hf O O Hf O Hf O O O O O O Hf Hf Hf Hf O O O O Hf O O O O O O O O O Hf O O Sr O Sr O O Sr Sr Sr O O Sr Sr Sr O O O", "tags": "1101011001111011100000001111101011110001110010010010100110011011100100011222211212221212111121121112121222112221121122111211122112222222111122121111111111111111", "positions_angstrom": [[8.008, 5.789, 13.852], [5.906, 2.231, 13.354], [9.562, 9.841, 6.466], [0.69, 7.341, 11.664], [8.583, 8.67, 5.858], [7.035, 3.17, 15.507], [1.498, 2.055, 11.957], [3.155, 3.699, 8.021], [9.185, 4.072, 5.761], [3.262, 4.604, 11.143], [3.34, 6.941, 14.604], [0.891, 9.882, 12.142], [7.463, 8.171, 9.734], [2.905, 9.26, 7.754], [2.655, 0.752, 9.856], [6.011, 1.311, 10.906], [3.175, 9.823, 9.241], [1.441, 1.63, 7.457], [7.373, 2.01, 5.941], [2.531, 6.176, 7.471], [7.741, 3.559, 6.392], [5.068, 5.57, 7.751], [2.299, 7.861, 5.53], [6.284, 1.317, 8.212], [0.06, 9.617, 13.528], [1.058, 2.999, 9.661], [8.984, 7.916, 10.396], [3.751, 9.46, 15.112], [3.838, 0.893, 12.281], [8.574, 0.166, 7.483], [5.477, 0.931, 12.439], [7.752, 3.458, 8.048], [2.829, 8.401, 14.293], [6.09, 0.367, 9.573], [2.897, 1.643, 11.204], [5.976, 3.571, 14.314], [7.122, 0.737, 6.956], [2.515, 6.272, 5.853], [0.587, 4.054, 7.476], [9.882, 0.278, 14.362], [6.934, 4.59, 13.36], [3.46, 5.568, 9.863], [2.121, 0.061, 5.553], [1.067, 1.28, 5.888], [9.556, 7.474, 11.846], [4.037, 5.784, 5.376], [10.129, 0.573, 5.553], [2.434, 8.708, 10.165], [3.575, 5.255, 8.305], [0.416, 9.106, 6.978], [3.625, 3.05, 10.79], [7.108, 8.424, 6.557], [9.402, 8.544, 13.094], [5.492, 5.781, 6.19], [1.964, 9.177, 6.428], [1.199, 8.838, 14.532], [4.772, 9.908, 9.434], [1.657, 3.068, 8.193], [7.347, 8.009, 8.116], [0.696, 3.287, 11.195], [6.572, 7.064, 10.457], [6.373, 9.893, 6.397], [4.103, 5.179, 12.331], [1.653, 4.584, 11.602], [1.741, 8.591, 11.591], [0.985, 2.749, 5.179], [1.237, 5.369, 5.305], [9.659, 3.42, 11.522], [6.233, 7.219, 5.924], [6.572, 4.59, 5.864], [0.334, 4.105, 5.876], [7.234, 9.778, 9.947], [1.012, 9.276, 19.69], [2.404, 7.897, 21.868], [0.641, 2.964, 23.683], [4.153, 6.784, 22.155], [5.898, 5.377, 21.669], [7.088, 9.462, 19.415], [0.858, 1.69, 20.017], [7.657, 0.157, 23.62], [3.864, 9.492, 17.156], [4.149, 2.968, 23.682], [0.647, 0.155, 23.626], [4.146, 1.533, 22.157], [9.341, 7.884, 18.527], [0.653, 6.781, 22.162], [9.43, 2.428, 19.318], [7.645, 2.967, 23.679], [2.533, 0.421, 17.602], [2.362, 8.057, 17.425], [9.157, 2.796, 17.344], [5.36, 7.968, 17.308], [9.395, 4.116, 23.256], [4.163, 1.234, 20.029], [5.977, 0.842, 19.188], [2.391, 0.12, 21.672], [9.34, 9.504, 19.593], [1.495, 3.239, 17.59], [7.471, 3.991, 17.296], [2.395, 4.116, 23.257], [2.347, 7.544, 19.375], [5.897, 2.648, 21.862], [9.311, 5.878, 19.438], [4.145, 5.408, 23.623], [0.643, 1.53, 22.154], [4.159, 8.216, 23.683], [5.824, 4.426, 19.737], [0.582, 6.736, 20.119], [5.898, 4.118, 23.251], [7.652, 8.216, 23.681], [5.903, 7.9, 21.86], [0.117, 4.247, 16.393], [7.788, 1.455, 20.077], [9.396, 5.376, 21.676], [2.038, 3.983, 19.35], [3.848, 9.184, 19.295], [9.406, 9.369, 23.252], [9.406, 7.898, 21.868], [1.326, 5.639, 15.915], [9.641, 0.433, 18.364], [9.141, 5.422, 17.465], [0.658, 8.213, 23.689], [4.318, 6.789, 20.02], [2.353, 0.295, 19.566], [5.907, 7.828, 19.206], [7.648, 1.532, 22.15], [5.906, 9.366, 23.252], [7.446, 6.687, 20.04], [10.525, 4.159, 19.638], [5.9, 0.124, 21.669], [7.644, 5.409, 23.629], [7.653, 6.783, 22.156], [4.149, 0.157, 23.625], [2.394, 2.644, 21.871], [9.401, 0.123, 21.665], [2.389, 5.372, 21.673], [6.198, 2.755, 18.424], [2.984, 8.469, 12.644], [4.005, 3.844, 19.764], [8.801, 6.144, 12.4], [0.647, 5.405, 23.634], [2.404, 9.366, 23.257], [2.333, 5.702, 18.561], [9.395, 2.651, 21.863], [0.088, 7.521, 16.452], [5.524, 0.16, 17.39], [6.569, 9.262, 15.213], [0.487, 3.036, 14.92], [4.646, 4.142, 14.953], [7.736, 4.495, 10.063], [8.984, 2.586, 13.702], [3.934, 5.872, 16.681], [6.078, 5.386, 18.015], [6.024, 10.073, 13.062], [2.428, 4.585, 14.032], [0.614, 1.088, 16.381], [5.294, 7.236, 12.449], [9.051, 5.095, 14.865], [7.136, 7.058, 14.32], [8.008, 4.1, 19.468]]}, "run_times": ["melt and quench of 2 cells with the learned potential PET-MAD, 64 runs (160 atoms): 2,060 to 5,392 s each on 4 vCPUs (AMD EPYC, Intel Xeon).", "r²SCAN relaxation, 127 runs (160 atoms): 83 to 706 s each on 16 vCPUs (AMD EPYC, Intel Xeon).", "HSE06 single point, 4 runs (160 atoms): 406 to 810 s each on 16 vCPUs (AMD EPYC, Intel Xeon)."]}